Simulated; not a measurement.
{"formula": "Ti6ZnBi2", "space_group": "P-62m", "property": "magnetic moments under pressure", "method": {"name": "r²SCAN, from cells of slightly less and more volume with the shape and atoms relaxed, at 0 K", "program": "dft", "known_error": "In our tests of r²SCAN on three strongly magnetic metals, the net moment's fall with pressure was within 12% of the measured one in two of them, but three times too small in YFe₂, and in 29 crystals whose d ln m/d ln V was 1 or more, another meta-GGA found no magnetic order in half, and typically differed by a factor of two in the rest."}, "notes": ["The values leave out spin–orbit coupling."], "caution": "The crystal's structure or ground state is in some doubt; see the notes after the results.", "values": {"log_moment_slope_with_log_volume": 11.6, "hydrostatic_bulk_modulus_GPa": 102}, "structure": {"cell": {"a": 7.249, "c": 3.726}, "sites": [["Ti", "3f", 0.3849, 0, 0], ["Ti", "3g", 0.7672, 0, 0.5], ["Zn", "1a", 0, 0, 0], ["Bi", "2d", "1/3", "2/3", 0.5]], "relaxed_in": "r²SCAN", "starting_structure": "a calculated one from the Open Quantum Materials Database"}, "ground_state": {"method": "r²SCAN", "program": "dft", "energy_above_hull_meV_per_atom": 36, "magnetic_order": "antiferromagnetic", "kind_of_order_is_decided_in_this_method": false}, "notes_on_the_results": {"notes": ["With 2% less and more volume (steps of 0.02 in ln V), and the shape and atoms relaxed, in the same magnetic order, the pressure changes by +2.15 and −1.93 GPa, which is a bulk modulus of 102 GPa. Each 1% of volume changes a by 0.26% and c by 0.47%.", "The integral of the spin density's size, which is 0.18 μB per atom, changes by −21.88% when squeezed and by +24.64% when stretched, so d ln m/d ln V is 11.63.", "The remaining notes are on the crystal's structure and ground state.", "The magnetic order is undecided, since the lowest states are too close to rank with confidence. DFT often gives a metal weak moments that the real one lacks, so this one's may not be real."]}, "run_times": {"this_property": ["r²SCAN relaxation in a fixed cell, 6 runs (18 atoms, 270 k-points, spin-polarised): from 93 s (2 steps) to 2.4 min (4 steps) on 16 vCPUs (AMD EPYC), summing to 12 min."]}}